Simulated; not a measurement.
{"formula": "MnCo3", "space_group": "P4/mmm", "property": "plasma frequency and Fermi velocity", "method": {"name": "r²SCAN", "program": "The DFT code and BoltzTraP2 26.3.1", "known_error": "In our tests on 28 metals, its plasma frequencies missed the measured ones by 13% in the median and were mostly too high, most of all in the magnets Fe and FeSn, at 1.7 and 2.6 times the measured."}, "notes": ["BoltzTraP2 interpolated the bands from 918 irreducible k-points. The sums over the Fermi surface are at 300 K, without spin–orbit coupling. The plasma frequency is Drude's, unscreened. All electrons are taken to have one mean free path λ, which isn't calculated. Correlations that make electrons heavier are left out.", "These are the figures of the magnetic order that is given, and can change much with that order.", "The remaining notes are on the crystal's structure and ground state.", "r²SCAN puts the magnetic metals Cr, Fe and Co too low in energy beside many of their compounds, so one that has been made can seem unstable, most of all where that element is among its competing phases.", "r²SCAN can give a metal moments that are too large, or that the real one lacks, and can choose the wrong order."], "values": {"plasma_frequency_eV": 5.82, "rms_fermi_velocity_1e5_m_per_s": 4.63, "resistivity_times_mean_free_path_1e-16_ohm_m2": 9.33, "lowest_plasma_frequency_eV": 5.73, "highest_plasma_frequency_eV": 6.01, "resistivity_times_mean_free_path_along_best_axis_1e-16_ohm_m2": 8.46, "resistivity_times_mean_free_path_along_worst_axis_1e-16_ohm_m2": 11.7, "spin_polarisation_of_current_percent": 72}, "structure": {"cell": {"a": 2.833, "c": 5.775}, "sites": [["Mn", "1a", 0, 0, 0], ["Co", "1b", 0, 0, 0.5], ["Co", "2h", 0.5, 0.5, 0.2647]], "relaxed_in": "r²SCAN", "starting_structure": "a calculated one from the Alexandria database"}, "ground_state": {"method": "r²SCAN", "program": "dft", "energy_above_hull_meV_per_atom": 3, "magnetic_order": "ferromagnetic"}, "notes_on_the_results": {"notes": ["The plasma frequency is 5.73 eV in the ab plane and 6.01 along c, with a root mean square of 5.82.", "The resistivity times λ is 8.46 × 10⁻¹⁶ Ω m² in the ab plane and 11.7 along c, with a harmonic mean of 9.33.", "The mean plasma frequency is 5.40 eV for the majority spin and 2.18 eV for the minority spin, which add in squares. In these sums the two spins have 0.14 and 0.56 states per eV and atom, with root-mean-square velocities of 9.50 and 1.94 × 10⁵ m/s. With one relaxation time, the current's spin polarisation is 72%, in favour of the majority spin."]}, "run_times": {"this_property": ["r²SCAN single point with band energies, 6 runs (4 atoms, 4,536 k-points, spin-polarised): from 9 s (bands at 160 k-points) to 14 s (bands at 320 k-points) on 16 vCPUs (AMD EPYC), summing to 67 s.", "BoltzTraP2, band interpolation and Boltzmann transport, 3 runs (4 atoms, 10 bands): from 17 s (160 irreducible k-points) to 21 s (918 irreducible k-points) on 4 vCPUs (Intel Xeon), summing to 56 s.", "Together these used 22 vCPU-minutes."]}}